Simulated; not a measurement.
{"material": "amorphous SiO₂/largely crystalline HfO₂ with an oxide layer of 75% Pm and 25% W", "family": "dipole layers between amorphous silica and largely crystalline hafnia", "design": {"dopant": "W", "codopant": "Pm", "share": 75}, "added_cations_1e14_per_cm2": {"Pm": 5.44, "W": 1.81}, "method": "Learned potentials made this structure. NEP89 quenched the two films, and PET-MAD relaxed them, and then, with every mass set to 25 u, melted the middle of the stack at 5000 K, held it at 3200 K for 4.5 ps, cooled it to 1400 K in 9 ps and then to 100 K, and relaxed it. r²SCAN in our DFT code at 500 eV (PAW, Γ point, dipole correction) then relaxed it for up to 12 steps, towards 0.12 eV/Å. Atoms tagged 0 stayed where the potentials put them, and those tagged 2 moved as one body. The undoped stacks' and crystalline oxides' values were calculated beforehand in our DFT code, with the same PAW files. A threshold shift is the vacuum step of a blank, which is the same stack with a layer of HfO₂, less this stack's. The learned potential is poor for open 4f shells, so it melted La in place of Pm, and only the DFT relaxation tells the two apart. There Pm is trivalent, with its 4f electrons held in the core, so their levels are left out of the gap.", "check_against_measurements": "This method missed its check: for six elements, differences between mean shifts were 0.32 V off, where 0.25 was allowed and predicting no change gives 0.44. That supports a large change's direction, and not its size. The other quantities are unchecked. No measured shift was compared for Pm. No measured shift was compared for W.", "limits": "There is no silicon channel, gate metal or fixed charge, and the layer was put at the interface by hand. The potentials have no explicit long-range electrostatics. PET-MAD's energies favour large dipoles more than r²SCAN's do, so it probably exaggerates differences between layers. The slab's free faces can set its gap. The melt's height is fixed by an assumed volume for each oxide, which the added thickness mostly repeats.", "note": "This is one small glass. Its step scatters from glass to glass by 0.6 to 1.2 V, depending on the layer, so only the mean of many is a prediction. A state's shares are as our DFT code divides it among the atoms, and another division would give other shares.", "caution": "Some of these results are doubtful; see the notes after them.", "zero_of_the_shifts": "The blank only adds HfO₂ to HfO₂, which should shift nothing, yet its vacuum step lies 0.26 ± 0.05 V from that of the stack with no layer, for an unknown cause. So the zero of these shifts is unsure by about that much, and those from the blank were mostly more negative than the measured ones.", "threshold_shift_of_all_cells_V": {"mean": -0.418, "standard_error": 0.075, "cells": 128, "mean_from_the_stack_with_no_layer": -0.153}, "r2SCAN": {"vacuum_step_hafnia_less_silica_eV": -2.087, "slab_gap_eV": 2.593, "highest_filled_state_shares": {"O": 0.96, "Si": 0.02, "Hf": 0.0, "W": 0.0, "Pm": 0.02}, "lowest_empty_state_shares": {"O": 0.36, "Si": 0.0, "Hf": 0.03, "W": 0.6, "Pm": 0.01}, "threshold_shift_V": 0.495, "largest_force_left_eV_per_angstrom": 0.116, "dopants": {"Pm": {"effective_coordination_number": 5.1, "oxygen_bond_angstrom": 2.338, "share_of_its_oxygens_on_Si": 0.54, "share_of_its_oxygens_on_Hf": 0.31}, "W": {"effective_coordination_number": 4.55, "oxygen_bond_angstrom": 1.838, "share_of_its_oxygens_on_Si": 0.2, "share_of_its_oxygens_on_Hf": 0.5}}, "Si_O_Si_bridges": 42, "oxygens_on_one_Si": 12, "O_O_bonds": 0}, "structure_from_the_learned_potentials": {"cell_angstrom": [10.5, 10.5, 30.0], "elements": "O O O Si O Si O Si O O O Si Si O Si O Si O O Si O O O Si Si O O O Si Si O Si O Si O Si O Si O Si O O Si O Si O O O O Si O O O O O O O O O O Si O Si O Si O O O O O Si O O O O O Hf O Hf Hf Hf Hf O O O O Hf O O Hf O O Hf O O Hf O O Hf O O O Hf O O O O Hf O Hf Hf O O O Hf O Hf O Hf O Hf O O Hf O O O O O O O O O O Hf Hf O Hf O Hf O O Hf O O W O O Pm W O Pm O O O Pm Pm O O Pm O O O Pm O O O", "tags": "00010110010111000001011011011100011010101001101101001010110000110101000111112111221121212222221222112111212122122211121211122221211211212212211211111111111111111111111", "positions_angstrom": [[5.747, 2.725, 7.824], [1.735, 3.892, 5.855], [0.318, 4.396, 8.001], [6.179, 3.154, 9.369], [6.294, 5.914, 7.684], [4.853, 4.987, 11.636], [2.047, 2.436, 12.511], [0.259, 4.372, 6.374], [9.318, 0.576, 5.593], [5.493, 2.496, 12.762], [5.131, 6.697, 5.588], [10.159, 9.912, 11.178], [0.596, 4.968, 9.48], [0.62, 10.41, 18.687], [8.843, 1.992, 6.253], [10.344, 5.91, 5.971], [7.461, 5.685, 8.786], [9.013, 8.357, 6.233], [1.593, 8.544, 7.957], [6.026, 7.494, 10.815], [6.5, 4.325, 5.633], [5.583, 8.792, 9.96], [0.523, 10.135, 12.508], [5.953, 2.95, 6.234], [1.5, 8.02, 9.474], [6.507, 8.11, 12.277], [3.918, 0.04, 8.82], [9.823, 5.016, 10.484], [9.758, 5.105, 12.151], [4.178, 8.96, 9.172], [9.634, 3.344, 5.764], [9.035, 6.769, 6.435], [1.346, 0.962, 8.626], [1.964, 3.804, 11.709], [4.762, 6.54, 11.098], [6.416, 5.857, 6.054], [0.322, 8.727, 10.291], [2.049, 9.017, 6.475], [6.31, 1.815, 10.27], [10.226, 0.905, 8.656], [7.172, 6.604, 10.098], [4.352, 7.884, 7.927], [3.193, 3.701, 6.583], [1.306, 6.424, 9.442], [2.405, 7.498, 15.563], [0.735, 9.336, 5.617], [2.93, 8.47, 10.112], [8.976, 6.57, 15.519], [9.304, 1.963, 7.822], [5.669, 1.289, 11.714], [8.743, 6.346, 8.008], [9.842, 10.011, 7.93], [1.661, 3.902, 10.135], [4.4, 3.028, 5.67], [8.784, 9.257, 11.776], [3.531, 5.275, 7.064], [5.205, 4.121, 10.282], [0.841, 4.67, 12.55], [7.236, 1.981, 5.918], [2.794, 10.474, 6.582], [9.833, 9.723, 6.33], [7.792, 6.409, 5.48], [7.451, 9.408, 12.658], [6.85, 0.354, 12.415], [3.943, 6.858, 6.69], [9.853, 0.713, 10.234], [7.516, 4.09, 9.103], [3.934, 2.635, 18.807], [2.828, 7.73, 5.877], [3.059, 2.506, 7.705], [2.815, 0.906, 7.935], [4.351, 0.394, 11.637], [0.36, 7.933, 18.779], [5.742, 2.689, 20.932], [2.289, 2.698, 20.788], [7.453, 8.318, 18.811], [0.51, 5.622, 24.09], [2.944, 1.622, 15.046], [9.532, 3.994, 19.131], [0.624, 1.276, 20.305], [2.261, 8.286, 22.985], [7.509, 5.623, 24.09], [2.706, 3.562, 16.884], [2.465, 0.136, 20.341], [7.511, 6.875, 22.506], [2.248, 7.77, 20.618], [9.259, 8.286, 22.988], [3.882, 0.025, 17.95], [7.508, 4.151, 22.702], [5.756, 3.035, 22.992], [0.509, 9.401, 22.702], [9.258, 4.475, 24.517], [7.511, 0.37, 24.096], [7.507, 1.624, 22.514], [4.24, 8.191, 18.901], [0.509, 0.369, 24.096], [5.764, 9.723, 24.517], [2.259, 4.473, 24.52], [3.778, 1.761, 16.833], [3.493, 5.393, 19.167], [7.512, 9.404, 22.699], [5.771, 8.11, 20.951], [7.439, 7.032, 20.387], [6.002, 5.783, 19.826], [5.754, 1.667, 24.468], [8.675, 4.561, 17.254], [2.258, 6.915, 24.458], [0.353, 6.747, 20.397], [5.759, 6.918, 24.46], [4.008, 5.622, 24.088], [4.055, 1.456, 20.409], [4.006, 4.149, 22.7], [9.257, 9.721, 24.52], [9.261, 1.665, 24.468], [2.208, 3.934, 18.893], [9.269, 8.167, 20.819], [5.677, 9.496, 18.436], [2.257, 1.663, 24.471], [9.346, 9.344, 18.87], [5.757, 4.477, 24.514], [2.231, 9.083, 18.784], [9.33, 9.307, 16.538], [7.976, 1.149, 15.264], [2.257, 3.032, 22.995], [0.509, 6.874, 22.505], [4.01, 6.875, 22.505], [2.262, 9.72, 24.515], [7.649, 0.201, 17.877], [9.262, 6.916, 24.462], [9.136, 0.334, 20.224], [6.124, 9.268, 16.366], [0.509, 1.622, 22.513], [0.511, 2.588, 18.8], [6.287, 5.065, 15.796], [9.257, 3.034, 22.994], [4.227, 6.795, 20.34], [4.006, 1.624, 22.513], [5.762, 8.286, 22.986], [0.574, 5.1, 17.784], [4.012, 0.37, 24.095], [4.014, 9.402, 22.701], [9.322, 2.815, 20.878], [7.482, 1.664, 20.378], [0.509, 4.149, 22.703], [2.357, 8.279, 16.971], [10.034, 5.305, 16.255], [3.702, 6.579, 15.234], [8.972, 5.757, 19.937], [10.231, 8.163, 14.058], [7.781, 10.144, 16.124], [5.841, 0.356, 19.91], [5.909, 4.222, 17.93], [3.342, 4.607, 12.133], [2.084, 8.581, 14.383], [5.782, 5.147, 12.96], [2.342, 3.975, 14.663], [5.922, 6.834, 14.647], [1.11, 6.411, 15.476], [5.53, 2.391, 16.444], [7.018, 3.344, 14.184], [8.658, 4.153, 12.806], [9.67, 6.633, 12.638], [7.786, 9.127, 14.248], [2.694, 0.272, 13.138], [0.869, 4.885, 20.175], [10.447, 3.971, 15.182], [7.69, 2.993, 18.946]]}, "structure_after_r2SCAN": {"cell_angstrom": [10.5, 10.5, 30.0], "elements": "O O O Si O Si O Si O O O Si Si O Si O Si O O Si O O O Si Si O O O Si Si O Si O Si O Si O Si O Si O O Si O Si O O O O Si O O O O O O O O O O Si O Si O Si O O O O O Si O O O O O Hf O Hf Hf Hf Hf O O O O Hf O O Hf O O Hf O O Hf O O Hf O O O Hf O O O O Hf O Hf Hf O O O Hf O Hf O Hf O Hf O O Hf O O O O O O O O O O Hf Hf O Hf O Hf O O Hf O O W O O Pm W O Pm O O O Pm Pm O O Pm O O O Pm O O O", "tags": "00010110010111000001011011011100011010101001101101001010110000110101000111112111221121212222221222112111212122122211121211122221211211212212211211111111111111111111111", "positions_angstrom": [[5.747, 2.725, 7.824], [1.735, 3.892, 5.855], [0.318, 4.396, 8.001], [6.208, 3.126, 9.355], [6.294, 5.914, 7.684], [4.945, 4.939, 11.602], [2.154, 2.299, 12.245], [0.259, 4.372, 6.374], [9.318, 0.576, 5.593], [5.483, 2.459, 12.68], [5.131, 6.697, 5.588], [10.113, 9.9, 11.101], [0.672, 4.961, 9.447], [1.264, 10.243, 18.18], [8.843, 1.992, 6.253], [10.344, 5.91, 5.971], [7.461, 5.685, 8.786], [9.013, 8.357, 6.233], [1.593, 8.544, 7.957], [6.037, 7.465, 10.814], [6.5, 4.325, 5.633], [5.614, 8.757, 9.944], [0.396, 10.087, 12.49], [5.953, 2.95, 6.234], [1.539, 8.018, 9.467], [6.549, 8.08, 12.276], [3.918, 0.04, 8.82], [9.902, 4.912, 10.437], [9.907, 5.056, 12.092], [4.205, 8.963, 9.169], [9.634, 3.344, 5.764], [9.035, 6.769, 6.435], [1.346, 0.962, 8.626], [2.088, 3.739, 11.55], [4.782, 6.5, 11.101], [6.416, 5.857, 6.054], [0.378, 8.763, 10.255], [2.049, 9.017, 6.475], [6.372, 1.78, 10.246], [10.226, 0.905, 8.656], [7.192, 6.58, 10.112], [4.352, 7.884, 7.927], [3.193, 3.701, 6.583], [1.344, 6.429, 9.442], [2.848, 7.579, 15.105], [0.735, 9.336, 5.617], [2.963, 8.471, 10.121], [9.385, 6.562, 15.291], [9.304, 1.963, 7.822], [5.716, 1.229, 11.677], [8.743, 6.346, 8.008], [9.842, 10.011, 7.93], [1.829, 3.927, 9.992], [4.4, 3.028, 5.67], [8.677, 9.23, 11.42], [3.531, 5.275, 7.064], [5.208, 4.085, 10.231], [0.984, 4.562, 12.42], [7.236, 1.981, 5.918], [2.794, 10.474, 6.582], [9.833, 9.723, 6.33], [7.792, 6.409, 5.48], [7.548, 9.376, 12.533], [6.897, 0.329, 12.454], [3.943, 6.858, 6.69], [9.874, 0.76, 10.232], [7.516, 4.09, 9.103], [4.591, 2.44, 18.284], [2.828, 7.73, 5.877], [3.059, 2.506, 7.705], [2.815, 0.906, 7.935], [4.457, 0.269, 11.534], [1.04, 7.748, 18.239], [6.398, 2.478, 20.321], [2.955, 2.467, 20.227], [8.169, 8.046, 18.26], [1.176, 5.387, 23.506], [3.226, 1.256, 14.706], [10.144, 3.776, 18.631], [1.24, 1.076, 19.781], [2.928, 8.052, 22.401], [8.175, 5.388, 23.506], [3.235, 3.256, 16.424], [3.023, -0.098, 19.949], [8.177, 6.64, 21.922], [2.931, 7.535, 20.1], [9.926, 8.051, 22.404], [4.56, -0.094, 17.834], [8.174, 3.916, 22.118], [6.423, 2.8, 22.408], [1.175, 9.167, 22.118], [9.924, 4.24, 23.933], [8.177, 0.136, 23.512], [8.174, 1.39, 21.93], [4.811, 7.879, 18.302], [1.176, 0.135, 23.512], [6.43, 9.489, 23.933], [2.926, 4.238, 23.935], [4.281, 1.46, 16.4], [4.243, 5.112, 18.555], [8.178, 9.169, 22.114], [6.436, 7.908, 20.284], [8.147, 6.75, 19.819], [6.686, 5.533, 19.293], [6.421, 1.432, 23.884], [9.203, 4.6, 16.96], [2.924, 6.68, 23.873], [1.049, 6.511, 19.833], [6.426, 6.683, 23.876], [4.674, 5.388, 23.504], [4.691, 1.16, 19.817], [4.672, 3.915, 22.116], [9.924, 9.487, 23.936], [9.927, 1.43, 23.884], [2.846, 3.708, 18.421], [9.939, 7.94, 20.252], [6.355, 9.154, 18.23], [2.923, 1.428, 23.886], [10.033, 9.142, 18.372], [6.423, 4.242, 23.93], [2.88, 8.933, 18.343], [9.836, 9.304, 16.131], [8.362, 1.129, 14.998], [2.924, 2.798, 22.41], [1.175, 6.64, 21.92], [4.676, 6.64, 21.92], [2.928, 9.486, 23.931], [8.159, 0.095, 17.641], [9.928, 6.681, 23.878], [9.813, 0.095, 19.757], [6.615, 9.186, 16.126], [1.175, 1.388, 21.928], [1.138, 2.409, 18.274], [6.684, 4.832, 15.577], [9.924, 2.8, 22.409], [4.878, 6.52, 19.753], [4.673, 1.389, 21.928], [6.428, 8.052, 22.401], [1.132, 5.001, 17.427], [4.678, 0.135, 23.511], [4.68, 9.168, 22.117], [9.967, 2.568, 20.323], [8.122, 1.391, 19.783], [1.176, 3.915, 22.118], [2.923, 8.52, 16.416], [10.545, 5.324, 15.928], [4.208, 6.778, 14.828], [9.694, 5.469, 19.62], [10.523, 8.096, 13.895], [8.226, 10.114, 15.838], [6.485, 0.047, 19.658], [6.429, 3.898, 17.595], [3.457, 4.483, 12.133], [2.34, 8.526, 13.876], [5.985, 5.064, 12.833], [2.603, 3.482, 14.305], [6.37, 6.663, 14.45], [1.53, 6.513, 15.225], [5.981, 2.117, 15.928], [7.155, 3.192, 13.978], [8.827, 4.135, 12.81], [9.868, 6.608, 12.487], [8.154, 9.074, 14.031], [2.686, 0.106, 12.806], [1.661, 4.687, 19.744], [10.909, 3.926, 14.918], [8.332, 2.763, 18.383]]}, "notes_on_the_results": {"known_limit": "Where our DFT code holds a lanthanide's 4f shell in the core, it uses pslibrary's PAW files with an added f projector. That projector was set by agreement with VASP, so a repeat in VASP isn't wholly independent. "}, "run_times": ["melt and quench of 2 cells with the learned potential PET-MAD, 64 runs (167 atoms): 3,200 to 5,192 s each on 4 vCPUs (AMD EPYC, Intel Xeon).", "r²SCAN relaxation in our DFT code, 128 runs (167 atoms): 168 to 844 s each on 16 vCPUs (AMD EPYC, Intel Xeon).", "HSE06 single point in our DFT code, 4 runs (167 atoms): 476 to 1,114 s each on 16 vCPUs (AMD EPYC, Intel Xeon)."]}